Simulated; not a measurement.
{"formula": "Ca3Si2As4", "space_group": "C2/c", "property": "elastic stiffness", "method": {"name": "r²SCAN, from the stresses under strains of about 1% with the atoms relaxed, at 0 K", "program": "dft", "known_error": "In our tests of r²SCAN on semiconductors and insulators without moments, the bulk modulus was typically 6% from the measured one (167 crystals), and the shear modulus 4%, mostly too high (57)."}, "notes": ["The constants are the independent ones, in Voigt's notation, with x along a and y in the plane of a and b.", "The first three moduli are a polycrystal's, as Hill's means of Reuss's and Voigt's bounds, and they give the sound speeds and the Debye temperature. The hydrostatic bulk modulus is a single crystal's, in the limit of zero pressure. The minimum conductivity is Cahill's estimate of what vibrations alone would carry in the same solid fully disordered, at high temperature, and isn't the crystal's.", "An elastically stable crystal can still have unstable vibrations.", "The remaining notes are on the crystal's structure and ground state.", "The gap in r²SCAN is typically 20 to 30% too narrow, by our tests."], "values": {"bulk_modulus_GPa": 51.7, "shear_modulus_GPa": 36.3, "young_modulus_GPa": 88.2, "poisson_ratio": 0.22, "elastically_stable": true, "elastic_constants_GPa": {"C11": 99.7, "C12": 38.2, "C13": 20.5, "C22": 102, "C23": 18.9, "C33": 109, "C44": 29.9, "C55": 30.6, "C66": 48.1, "C15": 2.2, "C25": -2.9, "C35": 2.6, "C46": -3.3}, "density_g_per_cm3": 3.65, "hydrostatic_bulk_modulus_GPa": 51.7, "bulk_modulus_bounds_GPa": [51.7, 51.8], "shear_modulus_bounds_GPa": [35.3, 37.3], "universal_anisotropy_index": 0.27, "bulk_over_shear_modulus": 1.42, "young_moduli_along_x_y_z_GPa": [83.4, 85.4, 103], "linear_compressibilities_along_x_y_z_per_TPa": [6.25, 6.19, 6.92], "longitudinal_sound_speed_km_per_s": 5.24, "transverse_sound_speed_km_per_s": 3.15, "mean_sound_speed_km_per_s": 3.49, "debye_temperature_K": 360, "minimum_lattice_thermal_conductivity_W_per_m_K": 0.77}, "structure": {"cell": {"a": 8.896, "b": 16.271, "c": 7.102, "beta": 122.57}, "sites": [["Ca", "4e", 0, 0.0595, 0.25], ["Ca", "4e", 0, 0.5639, 0.25], ["Ca", "4e", 0, 0.8166, 0.25], ["Si", "8f", 0.1549, 0.3223, 0.3453], ["As", "8f", 0.2471, 0.1953, 0.2697], ["As", "8f", 0.2495, 0.4379, 0.2496]], "relaxed_in": "r²SCAN", "starting_structure": "a calculated one from the Open Quantum Materials Database"}, "ground_state": {"method": "r²SCAN", "program": "dft", "energy_above_hull_meV_per_atom": 9, "magnetic_order": "none"}, "notes_on_the_results": {"notes": ["The remaining notes are on the crystal's structure and ground state.", "The crystal lies 9 meV per atom above another structure of this formula, a measured one (COD 1528464) in space group P2_1/c."]}, "run_times": {"this_property": ["r²SCAN relaxation in a fixed cell for the elastic constants, 9 runs (18 atoms, 48 k-points): from 13 s (3 steps) to 33 s (4 steps) on 16 vCPUs, summing to 3.2 min."]}}